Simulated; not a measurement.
{"formula": "Mn2RuSn", "space_group": "I-4m2", "property": "magnetic ground state among collinear orders", "method": {"name": "r²SCAN", "program": "dft", "known_error": "On metals of V to Ni other than oxides and halides in our tests, it told rightly whether a magnet has a net moment or is an antiferromagnet in 82 of 96, made strong magnets' net moments 14% too large on average, and gave moments to 13 of 22 that have no magnetic order. Its competing phases and elements may have used one too. Put on one zero, their energies agreed within 0.13 meV per atom in nine of ten, but about one magnetic run in fifty ended in another state."}, "notes": ["The moments are spins alone, and a site's is that within a sphere whose radius is about 0.4 of its atom's shortest bond.", "A label such as Mn1 counts that element's sites, in the structure's order.", "The values with spin–orbit coupling rest on a further run, with no atom moved and the spins started along c. All the others leave it out.", "The polarisation is averaged over about 0.1 eV, and is negative since it favours the spin of the negative moments.", "Moments that are too large can reverse the polarisation's sign, as they do in iron.", "r²SCAN can give a metal moments that are too large, or that the real one lacks, and can choose the wrong order.", "r²SCAN's large moments on Mn made several metals' volumes over 5% too large in our tests."], "caution": "Some of these results are doubtful; see the notes after them.", "structure": {"cell": {"a": 3.977, "c": 7.804}, "sites": [["Mn", "2a", 0, 0, 0], ["Mn", "2c", 0, 0.5, 0.25], ["Ru", "2b", 0, 0, 0.5], ["Sn", "2d", 0, 0.5, 0.75]], "relaxed_in": "r²SCAN", "starting_structure": "a calculated one from the Materials Project"}, "values": {"magnetic_order": "ferrimagnetic", "kind_of_order_is_decided_in_this_method": true, "net_moment_μB_per_formula_unit": 0.0, "site_moments_μB": {"Mn1": 3.78, "Mn2": -3.8, "Ru": 0.04}, "spin_polarisation_at_fermi_level_percent": -76, "with_spin_orbit": {"sizes_of_spin_moments_μB": {"Mn": 3.79}}, "without_it_on_the_same_k_points": {"sizes_of_spin_moments_μB": {"Mn": 3.79}}, "list_of_orders": [{"order": "spins opposed in 3/4 of the Mn1–Mn2 pairs at 2.73 Å, half of the Mn1–Mn1 pairs at 4.46 Å and half of the Mn2–Mn2 pairs at 4.46 Å", "energy_meV_per_magnetic_atom": -13.9}, {"order": "the ground state's order (spins opposed in all of the Mn1–Mn2 pairs at 2.73 Å, none of the Mn1–Mn1 pairs at 4.46 Å and none of the Mn2–Mn2 pairs at 4.46 Å)", "energy_meV_per_magnetic_atom": -8.2}, {"order": "spins opposed in half of the Mn1–Mn2 pairs at 2.73 Å, none of the Mn1–Mn1 pairs at 4.46 Å and 2/3 of the Mn2–Mn2 pairs at 4.46 Å", "energy_meV_per_magnetic_atom": -5.0}, {"order": "parallel spins", "energy_meV_per_magnetic_atom": 0}]}, "ground_state": {"method": "r²SCAN", "program": "dft", "energy_above_hull_meV_per_atom": 0}, "notes_on_the_results": {"notes": ["By their coarse meshes of k-points, the list's energies can be several meV off.", "The crystal's relaxation began in space group F-43m with 4 atoms in the primitive cell, and didn't keep that symmetry.", "Its opposed Mn moments are equal, as in an antiferromagnet, and it counts as ferrimagnetic only because no symmetry relates their sites. Spins are opposed in all of the Mn1–Mn2 pairs at 2.79 Å and in none of the Mn1–Mn1 pairs at 3.98 Å.", "This is the lowest state found from eight collinear starts. The list's distances and energies, per Mn, are from rougher runs with fewer k-points, on the structure relaxed from parallel spins. With the two compared states relaxed and with the full k-points, this state lies 162 meV per Mn below parallel spins. The order that is lowest in the list ends 141 meV per Mn above this one. The list leaves out further states, from +11.2 up.", "This order ends lower than in the list, after a relaxation that strains the crystal by up to 21.2%.", "This order would keep the crystal's symmetry, but gains by a distortion that changes it, to which another order led."]}}